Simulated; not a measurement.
{"formula": "Li4Dy3HoTe8", "space_group": "R-3m", "property": "band gap", "method": {"name": "HSE06, without phonons or spin–orbit coupling, but for the values that name the coupling", "program": "our DFT code", "known_error": "In our tests on six semiconductors with 4f electrons in the core, HSE06's gap was narrower than the measured one, mostly an edge of absorption, by 0.35 eV on average and by up to 0.6."}, "notes": ["Whether the gap is direct is left open, since the calculated cell is nearly 4 copies of a smaller one, whose bands it folds together.", "Real 4f levels can lie within the gap, and absorb light below it.", "The remaining notes are on the crystal's structure and ground state.", "Dy and Ho are calculated as trivalent, with their 4f electrons held in the core, so those moments and levels are left out. Their PAW files are pslibrary's, regenerated with an added f projector that was set by agreement with VASP.", "The ground state's values with spin–orbit coupling are our DFT code's without it, plus the changes that VASP finds in r²SCAN, since our DFT code can't add it with our PAW files that hold 4f electrons in the core."], "caution": "The crystal's structure or ground state is in some doubt; see the notes after the results.", "structure": {"cell": {"a": 8.62, "c": 21.04}, "sites": [["Li", "3a", 0, 0, 0], ["Li", "9e", 0.5, 0, 0], ["Dy", "9d", 0.5, 0, 0.5], ["Ho", "3b", 0, 0, 0.5], ["Te", "6c", 0, 0, 0.2516], ["Te", "18h", 0.1662, 0.8338, 0.5847]], "relaxed_in": "r²SCAN+rVV10", "starting_structure": "a calculated one from the Alexandria database"}, "values": {"band_gap_eV": 1.54, "gap_type": null, "least_direct_gap_eV": null, "band_gap_with_spin_orbit_eV": 1.24}, "ground_state": {"method": "r²SCAN+rVV10", "program": "our DFT code", "energy_above_hull_meV_per_atom": 0, "band_gap_eV": 1.22, "band_gap_with_spin_orbit_eV": 0.93, "magnetic_order_without_4f_moments": "none"}, "notes_on_the_results": {"notes": ["The gap with spin–orbit coupling is HSE06's, less the 0.30 eV that the coupling takes from the gap in VASP's r²SCAN on this structure. That is only an estimate, and may be too wide, since VASP's band edges weren't searched for. The coupling can't be added in our DFT code, since our PAW files with 4f electrons in the core are only scalar-relativistic.", "The remaining notes are on the crystal's structure and ground state.", "The ground state's band edges weren't searched for again with spin–orbit coupling, so its gap with that may be too wide."]}, "run_times": {"this_property": ["Our DFT code, HSE06 single point (16 atoms, 50 k-points): 2.2 min on 16 vCPUs (Intel Xeon)."]}}